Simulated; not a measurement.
{"material": "CrB on β-Ga₂O₃(001)", "family": "contacts to zinc oxide and gallium oxide", "design": {"semiconductor": "beta-Ga2O3", "face": "(001)", "contact": "CrB"}, "name": "CrB on β-Ga₂O₃(001)", "semiconductor": "beta-Ga2O3", "semiconductor_face": "(001)", "contact": "CrB", "contact_structure": "relaxed from COD 9008948", "contact_space_group": "Cmcm", "spin": "none, so any magnetic order is left out", "terminating_element": null, "segregated_element": null, "method": "Periodic cells of alternating semiconductor and contact, each with two interfaces and its own orientation of the contact, which takes the strain. The learned potential PET-MAD chose each cell's endings and arrangement. The DFT code then relaxed all but the semiconductor's middle in r²SCAN (PAW, 480 eV). A barrier joins r²SCAN's Fermi level to the bulk's HSE06 band edges through the electrostatic potential in that middle. It and the interface energy are means of the cell's two interfaces. The interface energy is against the bulk semiconductor and the strained contact, whose strain energy is the learned potential's, at the chemical potentials given, which are in the middle of any range that is left free, and against the pure element for any added atoms. That with no reservoir has each cell at the potentials that favour it least, of those that the two crystals allow. A relaxation has settled once its forces are under 0.12 eV/Å and the next step promises under 0.03 eV, or once they are under 0.35 eV/Å and two steps have gained under 0.03 eV.", "check_against_measurements": {"summary": "This method failed its comparison with measurements on such contacts. Against published electron barriers of 28 contacts on ZnO and β-Ga₂O₃, it was 0.57 eV off (root mean square), and 0.28 eV too low on average. The difference between two contacts was 0.75 eV off, which is worse than the 0.25 eV of predicting none, as it makes barriers vary with the metal far more than measured ones do. Compounds and interface energies are unchecked. That comparison came before the search was made to favour stoichiometric faces, and a rerun of most of its cases was still worse than predicting none. The calculated gaps of ZnO and β-Ga₂O₃ are only 2.50 and 4.19 eV, against a measured 3.35 (as quoted in Allen's thesis, University of Canterbury, 2008) and 4.88 (as quoted by Mock et al., Physical Review B 96, 245205, 2017), so hole barriers are probably too low. So these values are this method's, and aren't known to be a real contact's.", "properties": {}}, "notes": ["every interface is clean and at 0 K; the search lets the outer 3 to 4 Å of each crystal mix, which for a reactive metal can take up most or all of the contact, as that may be only 11 Å thick", "the search is short and can miss the lowest arrangement, and the barriers have no image lowering or band bending", "the k-mesh is shifted to leave out the zone's centre, so states at a band's very edge aren't sampled; a negative barrier means that the Fermi level lies in the band, and its size is rough", "in choosing the cells, any more or less O than a stoichiometric face has was priced at whichever end of the semiconductor's range of chemical potentials favours it least"], "caution": "Some of these results are doubtful; see the notes after them.", "electron_barrier_eV": 0.38, "hole_barrier_eV": 3.81, "hse06_band_gap_eV": 4.19, "interface_energy_J_per_m2": 2.65, "interface_energy_with_no_reservoir_J_per_m2": 2.79, "values_are": "means over the cells", "cells_without_a_result": 0, "barrier_standard_error_eV": 0.22, "barrier_standard_error_is": "from these cells' scatter", "chemical_potentials_against_the_elements_eV": {"Ga": -2.61, "O": -1.74, "Cr": -0.54, "B": -0.54}, "cells": [{"contact_face": "(010)", "contact_strains_percent": [1.7, -3.4], "area_angstrom2": 74.5, "formula": "B72Cr72Ga64O96", "electron_barrier_eV": 0.61, "hole_barrier_eV": 3.58, "interface_energy_J_per_m2": 2.62, "k_mesh": [4, 2, 1], "largest_force_eV_per_angstrom": 0.031, "relaxation_settled": true, "thickest_mixed_layer_angstrom": 0.0, "contact_atoms": 144, "contact_atoms_over_3.6_angstrom_from_the_semiconductors": 102, "structure_from_the_learned_potential": {"lattice_angstrom": [[-1.519, 6.128, 0.0], [-12.153, 0.0, 0.0], [-4.372, 0.295, 38.591]], "species": ["Cr", "Cr", "Cr", "Cr", "Cr", "Cr", "Cr", "Cr", "Cr", "B", "B", "B", "B", "B", "B", "B", "B", "B", "B", "B", "B", "B", "B", "B", "B", "B", "B", "Cr", "Cr", "Cr", "Cr", "Cr", "Cr", "Cr", "Cr", "Cr", "O", "O", "O", "O", "Ga", "Ga", "Ga", "Ga", "O", "O", "O", "O", "Ga", "Ga", "Ga", "Ga", "O", "O", "O", "O", "O", "O", "O", "O", "Ga", "Ga", "Ga", "Ga", "O", "O", "O", "O", "Ga", "Ga", "Ga", "Ga", "O", "O", "O", "O", "O", "O", "O", "O", "Ga", "Ga", "Ga", "Ga", "O", "O", "O", "O", "Ga", "Ga", "Ga", "Ga", "O", "O", "O", "O", "O", "O", "O", "O", "Ga", "Ga", "Ga", "Ga", "O", "O", "O", "O", "Ga", "Ga", "Ga", "Ga", "O", "O", "O", "O", "O", "O", "O", "O", "Ga", "Ga", "Ga", "Ga", "O", "O", "O", "O", "Ga", "Ga", "Ga", "Ga", "O", "O", "O", "O", "O", "O", "O", "O", "Ga", "Ga", "Ga", "Ga", "O", "O", "O", "O", "Ga", "Ga", "Ga", "Ga", "O", "O", "O", "O", "O", "O", "O", "O", "Ga", "Ga", "Ga", "Ga", "O", "O", "O", "O", "Ga", "Ga", "Ga", "Ga", "O", "O", "O", "O", "O", "O", "O", "O", "Ga", "Ga", "Ga", "Ga", "O", "O", "O", "O", "Ga", "Ga", "Ga", "Ga", "O", "O", "O", "O", "Cr", "Cr", "Cr", "Cr", "Cr", "Cr", "Cr", "Cr", "Cr", "B", "B", "B", "B", "B", "B", "B", "B", "B", "B", "B", "B", "B", "B", "B", "B", "B", "B", "Cr", "Cr", "Cr", "Cr", "Cr", "Cr", "Cr", "Cr", "Cr", "Cr", "Cr", "Cr", "Cr", "Cr", "Cr", "Cr", "Cr", "Cr", "B", "B", "B", "B", "B", "B", "B", "B", "B", "B", "B", "B", "B", "B", "B", "B", "B", "B", "Cr", "Cr", "Cr", "Cr", "Cr", "Cr", "Cr", "Cr", "Cr", "Cr", "Cr", "Cr", "Cr", "Cr", "Cr", "Cr", "Cr", "Cr", "B", "B", "B", "B", "B", "B", "B", "B", "B", "B", "B", "B", "B", "B", "B", "B", "B", "B", "Cr", "Cr", "Cr", "Cr", "Cr", "Cr", "Cr", "Cr", "Cr"], "cartesian_positions_angstrom": [[-11.688, 0.687, -14.599], [-10.992, 3.397, -14.591], [-8.809, -0.006, -14.589], [-1.764, 4.084, -14.579], [-8.146, 2.732, -14.564], [-2.44, 1.379, -14.561], [-7.473, 5.426, -14.56], [-5.255, 2.049, -14.551], [-4.607, 4.75, -14.546], [-12.1, 5.098, -13.973], [-2.836, 5.794, -13.949], [-7.054, 1.026, -13.938], [-0.646, 2.394, -13.94], [-4.2, 0.331, -13.927], [-9.919, 1.704, -13.931], [-9.234, 4.409, -13.891], [-6.373, 3.733, -13.877], [-3.506, 3.074, -13.854], [-2.766, -0.002, -12.987], [-1.369, 5.444, -12.986], [-5.642, 0.673, -12.96], [-8.492, 1.361, -12.926], [-10.673, 4.767, -12.921], [-11.377, 2.026, -12.92], [-2.081, 2.725, -12.882], [-4.902, 3.419, -12.834], [-7.805, 4.099, -12.826], [-12.439, 3.749, -12.396], [-10.302, 0.324, -12.334], [-6.655, 2.374, -12.339], [-1.027, 0.969, -12.334], [-8.94, 5.822, -12.296], [-9.579, 3.024, -12.289], [-6.024, 5.151, -12.262], [-3.122, 4.548, -12.221], [-3.848, 1.611, -12.174], [-4.45, 0.245, -10.752], [-1.407, 0.001, -10.734], [-10.55, 0.222, -10.586], [-7.568, 0.021, -10.546], [-4.66, 3.547, -10.386], [-7.698, 3.605, -10.364], [-1.584, 3.408, -10.269], [-10.938, 3.446, -10.203], [-6.191, 2.364, -10.175], [-3.155, 2.285, -10.141], [-9.217, 2.499, -10.104], [-12.308, 2.281, -9.642], [-6.039, 0.532, -9.476], [-2.99, 0.436, -9.468], [-12.125, 0.414, -9.41], [-9.091, 0.546, -9.402], [-7.579, 4.722, -8.883], [-4.589, 4.666, -8.866], [-10.684, 4.694, -8.812], [-1.538, 4.665, -8.805], [-4.57, 0.634, -8.149], [-7.595, 0.658, -8.112], [-1.565, 0.582, -8.104], [-10.614, 0.634, -8.066], [-9.132, 4.838, -7.442], [-6.079, 4.822, -7.451], [-3.034, 4.808, -7.414], [-12.151, 4.832, -7.396], [-3.032, 2.897, -7.207], [-6.076, 2.908, -7.221], [-9.119, 2.926, -7.199], [-12.159, 2.943, -7.037], [-1.516, 1.937, -6.796], [-4.558, 1.957, -6.809], [-7.6, 1.984, -6.785], [-10.635, 1.972, -6.767], [-1.53, 5.215, -6.266], [-10.618, 5.212, -6.266], [-7.596, 5.17, -6.298], [-4.569, 5.161, -6.289], [-10.625, 1.474, -5.023], [-7.592, 1.494, -5.041], [-4.562, 1.488, -5.052], [-1.53, 1.468, -5.036], [-1.519, 4.751, -4.484], [-10.634, 4.751, -4.484], [-7.596, 4.751, -4.484], [-4.557, 4.751, -4.484], [-12.153, 3.757, -4.196], [-9.115, 3.757, -4.196], [-6.076, 3.757, -4.196], [-3.038, 3.757, -4.196], [-12.153, 1.848, -3.866], [-9.115, 1.848, -3.866], [-6.076, 1.848, -3.866], [-3.038, 1.848, -3.866], [-1.519, 6.085, -3.178], [-10.634, 6.085, -3.178], [-7.596, 6.085, -3.178], [-4.557, 6.085, -3.178], [-10.634, 2.013, -2.462], [-7.596, 2.013, -2.462], [-4.557, 2.013, -2.462], [-1.519, 2.013, -2.462], [-10.634, 0.123, -1.775], [-7.596, 0.123, -1.775], [-4.557, 0.123, -1.775], [-1.519, 0.123, -1.775], [-12.153, 4.341, -1.445], [-9.115, 4.341, -1.445], [-6.076, 4.341, -1.445], [-3.038, 4.341, -1.445], [-10.634, 3.348, -1.156], [-7.596, 3.348, -1.156], [-4.557, 3.348, -1.156], [-1.519, 3.348, -1.156], [-12.153, 0.476, -0.616], [-9.115, 0.476, -0.616], [-6.076, 0.476, -0.616], [-3.038, 0.476, -0.616], [-10.634, 2.88, 0.616], [-7.596, 2.88, 0.616], [-4.557, 2.88, 0.616], [-1.519, 2.88, 0.616], [-12.153, 0.008, 1.156], [-9.115, 0.008, 1.156], [-6.076, 0.008, 1.156], [-3.038, 0.008, 1.156], [-12.153, 5.143, 1.445], [-9.115, 5.143, 1.445], [-6.076, 5.143, 1.445], [-3.038, 5.143, 1.445], [-12.153, 3.233, 1.775], [-9.115, 3.233, 1.775], [-6.076, 3.233, 1.775], [-3.038, 3.233, 1.775], [-12.153, 1.343, 2.462], [-9.115, 1.343, 2.462], [-6.076, 1.343, 2.462], [-3.038, 1.343, 2.462], [-10.634, 3.399, 3.178], [-7.596, 3.399, 3.178], [-4.557, 3.399, 3.178], [-1.519, 3.399, 3.178], [-10.634, 1.509, 3.866], [-7.596, 1.509, 3.866], [-4.557, 1.509, 3.866], [-1.519, 1.509, 3.866], [-12.153, 5.727, 4.196], [-9.115, 5.727, 4.196], [-6.076, 5.727, 4.196], [-3.038, 5.727, 4.196], [-10.634, 4.734, 4.484], [-7.596, 4.734, 4.484], [-4.557, 4.734, 4.484], [-1.519, 4.734, 4.484], [-12.149, 1.869, 5.052], [-9.119, 1.862, 5.041], [-6.086, 1.882, 5.024], [-3.027, 1.889, 5.037], [-10.633, 4.314, 6.297], [-7.612, 4.274, 6.266], [-4.548, 4.27, 6.266], [-1.508, 4.323, 6.288], [-6.074, 1.384, 6.768], [-9.109, 1.371, 6.785], [-12.151, 1.398, 6.809], [-3.041, 1.42, 6.797], [-4.55, 0.412, 7.033], [-7.59, 0.428, 7.2], [-10.633, 0.446, 7.22], [-1.525, 0.458, 7.205], [-6.08, 4.652, 7.397], [-3.044, 4.676, 7.414], [-12.151, 4.66, 7.448], [-9.098, 4.644, 7.443], [-6.099, 2.724, 8.063], [-2.993, 2.776, 8.103], [-9.113, 2.697, 8.109], [-12.139, 2.722, 8.146], [-4.539, 4.82, 8.807], [-7.547, 4.79, 8.814], [-1.488, 4.817, 8.865], [-10.653, 4.758, 8.882], [-7.621, 2.813, 9.407], [-4.589, 2.943, 9.41], [-1.571, 2.924, 9.47], [-10.672, 2.821, 9.476], [-4.401, 1.074, 9.632], [-7.492, 0.847, 10.116], [-1.404, 1.075, 10.131], [-10.52, 0.985, 10.173], [-7.285, 6.037, 10.204], [-4.49, 6.079, 10.266], [-10.534, 5.874, 10.358], [-13.573, 5.939, 10.379], [-9.144, 3.321, 10.546], [-6.158, 3.126, 10.584], [-3.148, 3.357, 10.735], [-12.255, 3.11, 10.749], [-0.7, 1.739, 12.177], [-2.941, 4.933, 12.22], [-12.197, 4.329, 12.26], [-7.123, 0.333, 12.291], [-9.284, 3.663, 12.301], [-3.524, 2.386, 12.339], [-10.045, 0.984, 12.34], [-6.4, 3.032, 12.341], [-5.783, 5.734, 12.393], [-10.417, 5.384, 12.82], [-13.318, 6.062, 12.833], [-2.469, 0.626, 12.878], [-7.55, 4.716, 12.914], [-5.325, 1.328, 12.915], [-8.209, 1.997, 12.922], [-11.06, 2.681, 12.957], [-4.699, 4.04, 12.98], [-1.782, 3.357, 12.983], [-1.044, 0.28, 13.853], [-11.849, 5.75, 13.876], [-8.989, 5.074, 13.892], [-12.503, 3.024, 13.927], [-6.784, 1.652, 13.933], [-3.904, 0.96, 13.941], [-9.649, 2.331, 13.939], [-3.232, 3.691, 13.95], [-6.121, 4.388, 13.972], [-1.46, 4.733, 14.545], [-11.448, 1.308, 14.552], [-10.75, 4.059, 14.558], [-2.109, 1.977, 14.56], [-8.556, 0.626, 14.563], [-4.302, 5.399, 14.578], [-7.893, 3.364, 14.586], [-7.232, 6.088, 14.59], [-5.014, 2.671, 14.597], [-9.655, 2.336, 16.191], [-11.846, 5.744, 16.178], [-12.519, 3.017, 16.189], [-1.038, 0.29, 16.18], [-3.231, 3.695, 16.198], [-3.909, 0.968, 16.195], [-6.109, 4.381, 16.206], [-6.786, 1.656, 16.199], [-8.981, 5.063, 16.191], [-11.424, 1.315, 16.823], [-1.461, 4.718, 16.822], [-2.137, 1.992, 16.826], [-4.331, 5.396, 16.833], [-5.009, 2.675, 16.838], [-7.206, 6.082, 16.839], [-7.883, 3.358, 16.837], [-8.559, 0.635, 16.829], [-10.751, 4.039, 16.826], [-9.992, 0.974, 17.842], [-12.182, 4.38, 17.839], [-0.703, 1.653, 17.84], [-2.895, 5.058, 17.843], [-3.572, 2.333, 17.846], [-5.768, 5.74, 17.85], [-6.446, 3.018, 17.851], [-7.124, 0.294, 17.849], [-9.318, 3.699, 17.846], [-13.278, 6.08, 18.479], [-1.797, 3.356, 18.481], [-2.472, 0.632, 18.482], [-4.668, 4.037, 18.485], [-5.348, 1.315, 18.486], [-7.546, 4.721, 18.487], [-8.222, 1.996, 18.486], [-10.414, 5.401, 18.483], [-11.087, 2.676, 18.482], [-9.987, 0.974, 20.108], [-12.179, 4.377, 20.107], [-0.699, 1.654, 20.104], [-2.894, 5.058, 20.102], [-3.573, 2.335, 20.103], [-5.772, 5.741, 20.105], [-6.449, 3.018, 20.108], [-7.124, 0.294, 20.109], [-9.315, 3.698, 20.11], [-13.276, 6.079, 20.743], [-1.798, 3.355, 20.74], [-2.475, 0.632, 20.737], [-4.673, 4.037, 20.738], [-5.35, 1.317, 20.742], [-7.546, 4.72, 20.746], [-8.219, 1.996, 20.748], [-10.411, 5.398, 20.75], [-11.083, 2.676, 20.747], [-11.843, 5.739, 21.763], [-12.516, 3.015, 21.76], [-1.039, 0.292, 21.751], [-3.236, 3.696, 21.749], [-3.913, 0.975, 21.75], [-6.11, 4.381, 21.756], [-6.785, 1.658, 21.763], [-8.98, 5.06, 21.767], [-9.651, 2.335, 21.766], [-1.459, 4.716, 22.399], [-2.135, 1.995, 22.391], [-4.33, 5.398, 22.383], [-5.012, 2.681, 22.394], [-7.209, 6.084, 22.392], [-7.883, 3.36, 22.409], [-8.554, 0.634, 22.401], [-10.747, 4.034, 22.413], [-11.418, 1.314, 22.399]]}, "structure_relaxed_in_r2scan": {"lattice_angstrom": [[-1.519, 6.128, 0.0], [-12.153, 0.0, 0.0], [-4.374, 0.3, 38.632]], "species": ["Cr", "Cr", "Cr", "Cr", "Cr", "Cr", "Cr", "Cr", "Cr", "B", "B", "B", "B", "B", "B", "B", "B", "B", "B", "B", "B", "B", "B", "B", "B", "B", "B", "Cr", "Cr", "Cr", "Cr", "Cr", "Cr", "Cr", "Cr", "Cr", "O", "O", "O", "O", "Ga", "Ga", "Ga", "Ga", "O", "O", "O", "O", "Ga", "Ga", "Ga", "Ga", "O", "O", "O", "O", "O", "O", "O", "O", "Ga", "Ga", "Ga", "Ga", "O", "O", "O", "O", "Ga", "Ga", "Ga", "Ga", "O", "O", "O", "O", "O", "O", "O", "O", "Ga", "Ga", "Ga", "Ga", "O", "O", "O", "O", "Ga", "Ga", "Ga", "Ga", "O", "O", "O", "O", "O", "O", "O", "O", "Ga", "Ga", "Ga", "Ga", "O", "O", "O", "O", "Ga", "Ga", "Ga", "Ga", "O", "O", "O", "O", "O", "O", "O", "O", "Ga", "Ga", "Ga", "Ga", "O", "O", "O", "O", "Ga", "Ga", "Ga", "Ga", "O", "O", "O", "O", "O", "O", "O", "O", "Ga", "Ga", "Ga", "Ga", "O", "O", "O", "O", "Ga", "Ga", "Ga", "Ga", "O", "O", "O", "O", "O", "O", "O", "O", "Ga", "Ga", "Ga", "Ga", "O", "O", "O", "O", "Ga", "Ga", "Ga", "Ga", "O", "O", "O", "O", "O", "O", "O", "O", "Ga", "Ga", "Ga", "Ga", "O", "O", "O", "O", "Ga", "Ga", "Ga", "Ga", "O", "O", "O", "O", "Cr", "Cr", "Cr", "Cr", "Cr", "Cr", "Cr", "Cr", "Cr", "B", "B", "B", "B", "B", "B", "B", "B", "B", "B", "B", "B", "B", "B", "B", "B", "B", "B", "Cr", "Cr", "Cr", "Cr", "Cr", "Cr", "Cr", "Cr", "Cr", "Cr", "Cr", "Cr", "Cr", "Cr", "Cr", "Cr", "Cr", "Cr", "B", "B", "B", "B", "B", "B", "B", "B", "B", "B", "B", "B", "B", "B", "B", "B", "B", "B", "Cr", "Cr", "Cr", "Cr", "Cr", "Cr", "Cr", "Cr", "Cr", "Cr", "Cr", "Cr", "Cr", "Cr", "Cr", "Cr", "Cr", "Cr", "B", "B", "B", "B", "B", "B", "B", "B", "B", "B", "B", "B", "B", "B", "B", "B", "B", "B", "Cr", "Cr", "Cr", "Cr", "Cr", "Cr", "Cr", "Cr", "Cr"], "cartesian_positions_angstrom": [[-11.685, 0.68, -14.637], [-10.997, 3.392, -14.618], [-8.816, -0.01, -14.626], [-1.754, 4.072, -14.608], [-8.157, 2.73, -14.598], [-2.427, 1.378, -14.598], [-7.483, 5.426, -14.6], [-5.258, 2.051, -14.581], [-4.607, 4.742, -14.584], [-12.1, 5.086, -13.963], [-2.827, 5.778, -13.963], [-7.061, 1.026, -13.957], [-0.645, 2.381, -13.95], [-4.2, 0.325, -13.944], [-9.927, 1.696, -13.949], [-9.238, 4.412, -13.9], [-6.378, 3.741, -13.883], [-3.505, 3.068, -13.868], [-2.762, -0.004, -13.017], [-1.369, 5.442, -13.011], [-5.639, 0.679, -12.995], [-8.499, 1.337, -12.985], [-10.667, 4.776, -12.962], [-11.386, 2.003, -12.968], [-2.072, 2.717, -12.908], [-4.918, 3.419, -12.861], [-7.812, 4.104, -12.874], [-12.43, 3.727, -12.386], [-10.303, 0.322, -12.347], [-6.677, 2.37, -12.359], [-1.023, 0.953, -12.382], [-8.929, 5.836, -12.318], [-9.59, 2.999, -12.33], [-6.03, 5.164, -12.278], [-3.134, 4.544, -12.254], [-3.838, 1.628, -12.227], [-4.461, 0.221, -10.729], [-1.41, 0.033, -10.711], [-10.546, 0.21, -10.57], [-7.558, 0.051, -10.535], [-4.623, 3.534, -10.396], [-7.697, 3.629, -10.373], [-1.56, 3.371, -10.269], [-10.973, 3.457, -10.207], [-6.198, 2.386, -10.167], [-3.145, 2.272, -10.084], [-9.233, 2.535, -10.147], [-12.29, 2.277, -9.552], [-6.032, 0.554, -9.48], [-2.977, 0.432, -9.478], [-12.12, 0.412, -9.421], [-9.079, 0.555, -9.418], [-7.586, 4.731, -8.863], [-4.591, 4.672, -8.848], [-10.666, 4.704, -8.788], [-1.531, 4.674, -8.781], [-4.577, 0.644, -8.128], [-7.598, 0.681, -8.099], [-1.577, 0.582, -8.074], [-10.599, 0.64, -8.049], [-9.131, 4.858, -7.454], [-6.081, 4.842, -7.458], [-3.034, 4.824, -7.418], [-12.147, 4.852, -7.4], [-3.03, 2.918, -7.151], [-6.074, 2.93, -7.175], [-9.119, 2.947, -7.161], [-12.158, 2.97, -6.971], [-1.51, 1.946, -6.801], [-4.557, 1.967, -6.808], [-7.6, 1.998, -6.784], [-10.637, 1.984, -6.775], [-1.529, 5.228, -6.247], [-10.614, 5.22, -6.248], [-7.599, 5.178, -6.282], [-4.573, 5.168, -6.272], [-10.623, 1.493, -5.012], [-7.592, 1.51, -5.026], [-4.561, 1.501, -5.036], [-1.529, 1.486, -5.022], [-1.519, 4.751, -4.484], [-10.634, 4.751, -4.484], [-7.596, 4.751, -4.484], [-4.557, 4.751, -4.484], [-12.153, 3.757, -4.196], [-9.115, 3.757, -4.196], [-6.076, 3.757, -4.196], [-3.038, 3.757, -4.196], [-12.153, 1.848, -3.866], [-9.115, 1.848, -3.866], [-6.076, 1.848, -3.866], [-3.038, 1.848, -3.866], [-1.519, 6.085, -3.178], [-10.634, 6.085, -3.178], [-7.596, 6.085, -3.178], [-4.557, 6.085, -3.178], [-10.634, 2.013, -2.462], [-7.596, 2.013, -2.462], [-4.557, 2.013, -2.462], [-1.519, 2.013, -2.462], [-10.634, 0.123, -1.775], [-7.596, 0.123, -1.775], [-4.557, 0.123, -1.775], [-1.519, 0.123, -1.775], [-12.153, 4.341, -1.445], [-9.115, 4.341, -1.445], [-6.076, 4.341, -1.445], [-3.038, 4.341, -1.445], [-10.634, 3.348, -1.156], [-7.596, 3.348, -1.156], [-4.557, 3.348, -1.156], [-1.519, 3.348, -1.156], [-12.153, 0.476, -0.616], [-9.115, 0.476, -0.616], [-6.076, 0.476, -0.616], [-3.038, 0.476, -0.616], [-10.634, 2.88, 0.616], [-7.596, 2.88, 0.616], [-4.557, 2.88, 0.616], [-1.519, 2.88, 0.616], [-12.153, 0.008, 1.156], [-9.115, 0.008, 1.156], [-6.076, 0.008, 1.156], [-3.038, 0.008, 1.156], [-12.153, 5.143, 1.445], [-9.115, 5.143, 1.445], [-6.076, 5.143, 1.445], [-3.038, 5.143, 1.445], [-12.153, 3.233, 1.775], [-9.115, 3.233, 1.775], [-6.076, 3.233, 1.775], [-3.038, 3.233, 1.775], [-12.153, 1.343, 2.462], [-9.115, 1.343, 2.462], [-6.076, 1.343, 2.462], [-3.038, 1.343, 2.462], [-10.634, 3.399, 3.178], [-7.596, 3.399, 3.178], [-4.557, 3.399, 3.178], [-1.519, 3.399, 3.178], [-10.634, 1.509, 3.866], [-7.596, 1.509, 3.866], [-4.557, 1.509, 3.866], [-1.519, 1.509, 3.866], [-12.153, 5.727, 4.196], [-9.115, 5.727, 4.196], [-6.076, 5.727, 4.196], [-3.038, 5.727, 4.196], [-10.634, 4.734, 4.484], [-7.596, 4.734, 4.484], [-4.557, 4.734, 4.484], [-1.519, 4.734, 4.484], [-12.149, 1.855, 5.035], [-9.118, 1.846, 5.025], [-6.087, 1.863, 5.012], [-3.028, 1.871, 5.022], [-10.63, 4.306, 6.281], [-7.615, 4.263, 6.247], [-4.547, 4.255, 6.247], [-1.503, 4.316, 6.271], [-6.072, 1.371, 6.774], [-9.109, 1.357, 6.783], [-12.153, 1.388, 6.806], [-3.046, 1.409, 6.8], [-4.551, 0.385, 6.969], [-7.59, 0.408, 7.16], [-10.635, 0.425, 7.174], [-1.526, 0.438, 7.149], [-6.081, 4.632, 7.399], [-3.041, 4.659, 7.418], [-12.147, 4.642, 7.457], [-9.097, 4.625, 7.454], [-6.11, 2.715, 8.047], [-2.979, 2.774, 8.073], [-9.11, 2.674, 8.097], [-12.131, 2.711, 8.126], [-4.543, 4.81, 8.78], [-7.56, 4.778, 8.787], [-1.482, 4.812, 8.847], [-10.641, 4.753, 8.861], [-7.628, 2.8, 9.416], [-4.588, 2.943, 9.42], [-1.577, 2.924, 9.476], [-10.676, 2.801, 9.478], [-4.417, 1.078, 9.55], [-7.474, 0.82, 10.145], [-1.41, 1.084, 10.081], [-10.509, 0.969, 10.165], [-7.253, 6.026, 10.206], [-4.514, 6.113, 10.268], [-10.529, 5.854, 10.372], [-13.604, 5.949, 10.395], [-9.149, 3.303, 10.534], [-6.161, 3.144, 10.568], [-3.144, 3.322, 10.71], [-12.245, 3.133, 10.727], [-0.716, 1.725, 12.225], [-2.938, 4.937, 12.252], [-12.195, 4.317, 12.276], [-7.117, 0.355, 12.327], [-9.296, 3.645, 12.316], [-3.53, 2.401, 12.379], [-10.029, 0.983, 12.356], [-6.403, 3.031, 12.345], [-5.795, 5.755, 12.383], [-10.414, 5.378, 12.871], [-13.307, 6.062, 12.858], [-2.481, 0.637, 12.905], [-7.558, 4.706, 12.959], [-5.32, 1.35, 12.965], [-8.207, 2.017, 12.983], [-11.066, 2.675, 12.993], [-4.703, 4.04, 13.008], [-1.791, 3.358, 13.014], [-1.047, 0.285, 13.866], [-11.847, 5.74, 13.88], [-8.987, 5.07, 13.897], [-12.505, 3.029, 13.942], [-6.779, 1.657, 13.946], [-3.908, 0.972, 13.948], [-9.645, 2.327, 13.954], [-3.245, 3.703, 13.96], [-6.125, 4.396, 13.96], [-1.465, 4.74, 14.581], [-11.448, 1.303, 14.578], [-10.742, 4.056, 14.597], [-2.126, 1.976, 14.596], [-8.549, 0.623, 14.595], [-4.318, 5.41, 14.605], [-7.89, 3.364, 14.623], [-7.228, 6.09, 14.615], [-5.021, 2.673, 14.634], [-9.658, 2.338, 16.208], [-11.844, 5.74, 16.191], [-12.516, 3.016, 16.197], [-1.038, 0.291, 16.183], [-3.237, 3.697, 16.208], [-3.914, 0.975, 16.208], [-6.114, 4.384, 16.218], [-6.79, 1.658, 16.211], [-8.981, 5.062, 16.203], [-11.425, 1.313, 16.848], [-1.464, 4.72, 16.848], [-2.139, 1.995, 16.852], [-4.334, 5.401, 16.858], [-5.012, 2.679, 16.868], [-7.207, 6.084, 16.867], [-7.884, 3.359, 16.866], [-8.56, 0.634, 16.858], [-10.751, 4.04, 16.855], [-9.994, 0.973, 17.861], [-12.184, 4.38, 17.857], [-0.704, 1.654, 17.854], [-2.898, 5.061, 17.857], [-3.574, 2.336, 17.864], [-5.769, 5.744, 17.869], [-6.449, 3.019, 17.873], [-7.126, 0.294, 17.867], [-9.319, 3.699, 17.866], [-13.282, 6.081, 18.498], [-1.799, 3.358, 18.5], [-2.473, 0.635, 18.497], [-4.672, 4.041, 18.503], [-5.35, 1.317, 18.506], [-7.548, 4.723, 18.508], [-8.224, 1.995, 18.506], [-10.414, 5.401, 18.504], [-11.09, 2.674, 18.501], [-9.99, 0.978, 20.128], [-12.184, 4.38, 20.124], [-0.702, 1.658, 20.122], [-2.897, 5.058, 20.121], [-3.577, 2.336, 20.123], [-5.773, 5.739, 20.125], [-6.454, 3.018, 20.131], [-7.127, 0.295, 20.129], [-9.317, 3.7, 20.131], [-13.279, 6.082, 20.763], [-1.8, 3.358, 20.762], [-2.477, 0.634, 20.756], [-4.676, 4.037, 20.76], [-5.353, 1.317, 20.764], [-7.548, 4.72, 20.772], [-8.222, 1.999, 20.775], [-10.414, 5.4, 20.772], [-11.086, 2.68, 20.768], [-11.847, 5.74, 21.774], [-12.519, 3.019, 21.771], [-1.042, 0.294, 21.763], [-3.238, 3.696, 21.762], [-3.914, 0.974, 21.761], [-6.112, 4.38, 21.771], [-6.788, 1.658, 21.777], [-8.982, 5.061, 21.78], [-9.654, 2.34, 21.781], [-1.465, 4.719, 22.426], [-2.136, 1.995, 22.418], [-4.332, 5.397, 22.411], [-5.012, 2.678, 22.421], [-7.208, 6.084, 22.421], [-7.889, 3.362, 22.446], [-8.563, 0.637, 22.433], [-10.755, 4.041, 22.438], [-11.422, 1.315, 22.422]]}}, {"contact_face": "(010)", "contact_strains_percent": [1.6, -3.3], "area_angstrom2": 74.5, "formula": "B72Cr72Ga64O96", "electron_barrier_eV": 0.59, "hole_barrier_eV": 3.6, "interface_energy_J_per_m2": 2.56, "k_mesh": [4, 2, 1], "largest_force_eV_per_angstrom": 0.016, "relaxation_settled": true, "thickest_mixed_layer_angstrom": 0.0, "contact_atoms": 144, "contact_atoms_over_3.6_angstrom_from_the_semiconductors": 108, "structure_from_the_learned_potential": {"lattice_angstrom": [[-1.519, 6.128, 0.0], [-12.153, 0.0, 0.0], [4.899, 0.992, 38.586]], "species": ["Cr", "Cr", "Cr", "Cr", "Cr", "Cr", "Cr", "Cr", "Cr", "B", "B", "B", "B", "B", "B", "B", "B", "B", "B", "B", "B", "B", "B", "B", "B", "B", "B", "Cr", "Cr", "Cr", "Cr", "Cr", "Cr", "Cr", "Cr", "Cr", "O", "O", "O", "O", "Ga", "Ga", "Ga", "Ga", "O", "O", "O", "O", "Ga", "Ga", "Ga", "Ga", "O", "O", "O", "O", "O", "O", "O", "O", "Ga", "Ga", "Ga", "Ga", "O", "O", "O", "O", "Ga", "Ga", "Ga", "Ga", "O", "O", "O", "O", "O", "O", "O", "O", "Ga", "Ga", "Ga", "Ga", "O", "O", "O", "O", "Ga", "Ga", "Ga", "Ga", "O", "O", "O", "O", "O", "O", "O", "O", "Ga", "Ga", "Ga", "Ga", "O", "O", "O", "O", "Ga", "Ga", "Ga", "Ga", "O", "O", "O", "O", "O", "O", "O", "O", "Ga", "Ga", "Ga", "Ga", "O", "O", "O", "O", "Ga", "Ga", "Ga", "Ga", "O", "O", "O", "O", "O", "O", "O", "O", "Ga", "Ga", "Ga", "Ga", "O", "O", "O", "O", "Ga", "Ga", "Ga", "Ga", "O", "O", "O", "O", "O", "O", "O", "O", "Ga", "Ga", "Ga", "Ga", "O", "O", "O", "O", "Ga", "Ga", "Ga", "Ga", "O", "O", "O", "O", "O", "O", "O", "O", "Ga", "Ga", "Ga", "Ga", "O", "O", "O", "O", "Ga", "Ga", "Ga", "Ga", "O", "O", "O", "O", "Cr", "Cr", "Cr", "Cr", "Cr", "Cr", "Cr", "Cr", "Cr", "B", "B", "B", "B", "B", "B", "B", "B", "B", "B", "B", "B", "B", "B", "B", "B", "B", "B", "Cr", "Cr", "Cr", "Cr", "Cr", "Cr", "Cr", "Cr", "Cr", "Cr", "Cr", "Cr", "Cr", "Cr", "Cr", "Cr", "Cr", "Cr", "B", "B", "B", "B", "B", "B", "B", "B", "B", "B", "B", "B", "B", "B", "B", "B", "B", "B", "Cr", "Cr", "Cr", "Cr", "Cr", "Cr", "Cr", "Cr", "Cr", "Cr", "Cr", "Cr", "Cr", "Cr", "Cr", "Cr", "Cr", "Cr", "B", "B", "B", "B", "B", "B", "B", "B", "B", "B", "B", "B", "B", "B", "B", "B", "B", "B", "Cr", "Cr", "Cr", "Cr", "Cr", "Cr", "Cr", "Cr", "Cr"], "cartesian_positions_angstrom": [[-9.065, 5.099, -14.602], [-9.76, 2.388, -14.589], [-11.953, 5.786, -14.58], [-6.87, 1.699, -14.58], [-1.149, 0.323, -14.57], [-4.004, 1.01, -14.569], [-6.19, 4.41, -14.561], [-12.623, 3.062, -14.544], [-3.329, 3.725, -14.54], [-8.657, 0.685, -13.976], [-5.78, -0.012, -13.95], [-7.963, 3.389, -13.945], [-10.868, 4.07, -13.93], [-11.545, 1.375, -13.92], [-4.429, 5.412, -13.897], [-5.097, 2.73, -13.897], [-2.202, 2.039, -13.891], [-1.566, 4.734, -13.89], [-11.883, -0.006, -12.983], [-10.472, 5.435, -12.984], [-2.6, 0.67, -12.946], [-5.46, 1.352, -12.918], [-7.631, 4.755, -12.915], [-8.348, 2.024, -12.913], [-11.204, 2.72, -12.873], [-1.846, 3.397, -12.824], [-4.774, 4.086, -12.795], [-9.402, 3.739, -12.395], [-10.141, 0.939, -12.356], [-7.261, 0.319, -12.347], [-3.623, 2.368, -12.347], [-5.888, 5.827, -12.304], [-6.561, 3.015, -12.303], [-2.968, 5.149, -12.27], [-12.227, 4.543, -12.236], [-0.807, 1.588, -12.174], [-1.42, 0.232, -10.734], [-10.526, 0.026, -10.718], [-7.517, 0.236, -10.594], [-4.534, 0.015, -10.552], [-1.606, 3.544, -10.381], [-4.647, 3.607, -10.364], [-10.693, 3.403, -10.264], [-7.898, 3.446, -10.21], [-3.145, 2.36, -10.192], [-6.173, 2.51, -10.136], [-12.268, 2.288, -10.125], [-9.262, 2.289, -9.625], [-3.0, 0.527, -9.477], [-12.105, 0.435, -9.463], [-9.09, 0.417, -9.41], [-6.054, 0.541, -9.409], [-4.539, 4.718, -8.882], [-1.549, 4.664, -8.86], [-7.644, 4.694, -8.82], [-10.652, 4.667, -8.805], [-1.534, 0.634, -8.143], [-4.558, 0.659, -8.119], [-10.68, 0.583, -8.097], [-7.572, 0.633, -8.07], [-6.094, 4.837, -7.444], [-3.04, 4.822, -7.448], [-9.114, 4.831, -7.399], [-12.149, 4.809, -7.412], [-6.082, 2.923, -7.206], [-3.039, 2.907, -7.223], [-12.147, 2.899, -7.2], [-9.12, 2.944, -7.03], [-10.631, 1.938, -6.792], [-1.52, 1.957, -6.807], [-4.562, 1.982, -6.788], [-7.597, 1.97, -6.769], [-1.531, 5.162, -6.287], [-10.643, 5.217, -6.265], [-7.58, 5.21, -6.268], [-4.56, 5.169, -6.298], [-10.644, 1.467, -5.033], [-7.585, 1.474, -5.024], [-4.554, 1.495, -5.042], [-1.524, 1.487, -5.05], [-1.519, 4.751, -4.484], [-10.634, 4.751, -4.484], [-7.596, 4.751, -4.484], [-4.557, 4.751, -4.484], [-12.153, 3.757, -4.196], [-9.115, 3.757, -4.196], [-6.076, 3.757, -4.196], [-3.038, 3.757, -4.196], [-12.153, 1.848, -3.866], [-9.115, 1.848, -3.866], [-6.076, 1.848, -3.866], [-3.038, 1.848, -3.866], [-1.519, 6.085, -3.178], [-10.634, 6.085, -3.178], [-7.596, 6.085, -3.178], [-4.557, 6.085, -3.178], [-10.634, 2.013, -2.462], [-7.596, 2.013, -2.462], [-4.557, 2.013, -2.462], [-1.519, 2.013, -2.462], [-10.634, 0.123, -1.775], [-7.596, 0.123, -1.775], [-4.557, 0.123, -1.775], [-1.519, 0.123, -1.775], [-12.153, 4.341, -1.445], [-9.115, 4.341, -1.445], [-6.076, 4.341, -1.445], [-3.038, 4.341, -1.445], [-10.634, 3.348, -1.156], [-7.596, 3.348, -1.156], [-4.557, 3.348, -1.156], [-1.519, 3.348, -1.156], [-12.153, 0.476, -0.616], [-9.115, 0.476, -0.616], [-6.076, 0.476, -0.616], [-3.038, 0.476, -0.616], [-10.634, 2.88, 0.616], [-7.596, 2.88, 0.616], [-4.557, 2.88, 0.616], [-1.519, 2.88, 0.616], [-12.153, 0.008, 1.156], [-9.115, 0.008, 1.156], [-6.076, 0.008, 1.156], [-3.038, 0.008, 1.156], [-12.153, 5.143, 1.445], [-9.115, 5.143, 1.445], [-6.076, 5.143, 1.445], [-3.038, 5.143, 1.445], [-12.153, 3.233, 1.775], [-9.115, 3.233, 1.775], [-6.076, 3.233, 1.775], [-3.038, 3.233, 1.775], [-12.153, 1.343, 2.462], [-9.115, 1.343, 2.462], [-6.076, 1.343, 2.462], [-3.038, 1.343, 2.462], [-10.634, 3.399, 3.178], [-7.596, 3.399, 3.178], [-4.557, 3.399, 3.178], [-1.519, 3.399, 3.178], [-10.634, 1.509, 3.866], [-7.596, 1.509, 3.866], [-4.557, 1.509, 3.866], [-1.519, 1.509, 3.866], [-12.153, 5.727, 4.196], [-9.115, 5.727, 4.196], [-6.076, 5.727, 4.196], [-3.038, 5.727, 4.196], [-10.634, 4.734, 4.484], [-7.596, 4.734, 4.484], [-4.557, 4.734, 4.484], [-1.519, 4.734, 4.484], [-12.142, 1.89, 5.034], [-9.11, 1.869, 5.051], [-6.08, 1.861, 5.043], [-3.049, 1.882, 5.024], [-10.622, 4.323, 6.286], [-7.593, 4.315, 6.297], [-4.574, 4.276, 6.268], [-1.511, 4.268, 6.265], [-3.036, 1.386, 6.77], [-6.07, 1.373, 6.789], [-9.113, 1.398, 6.808], [-12.155, 1.419, 6.794], [-1.513, 0.411, 7.024], [-10.64, 0.456, 7.199], [-7.594, 0.447, 7.222], [-4.551, 0.432, 7.209], [-12.159, 4.675, 7.412], [-3.04, 4.653, 7.399], [-9.114, 4.66, 7.446], [-6.059, 4.645, 7.444], [-3.064, 2.725, 8.066], [-12.107, 2.775, 8.096], [-6.074, 2.697, 8.116], [-9.099, 2.723, 8.142], [-1.502, 4.818, 8.807], [-4.509, 4.79, 8.821], [-10.605, 4.82, 8.861], [-7.616, 4.762, 8.88], [-1.547, 2.939, 9.41], [-4.581, 2.821, 9.412], [-10.685, 2.923, 9.465], [-7.636, 2.827, 9.48], [-1.371, 1.067, 9.612], [-10.519, 1.07, 10.12], [-4.458, 0.832, 10.156], [-7.487, 0.991, 10.192], [-4.244, 6.035, 10.212], [-13.612, 6.084, 10.261], [-7.508, 5.87, 10.36], [-10.548, 5.941, 10.375], [-6.1, 3.331, 10.551], [-3.116, 3.113, 10.591], [-12.261, 3.332, 10.721], [-9.214, 3.123, 10.732], [-9.82, 1.765, 12.176], [-12.069, 4.943, 12.235], [-9.18, 4.338, 12.267], [-4.069, 0.346, 12.302], [-6.265, 3.664, 12.311], [-7.005, 0.994, 12.348], [-3.371, 3.041, 12.352], [-12.641, 2.416, 12.359], [-2.744, 5.747, 12.394], [-7.376, 5.402, 12.788], [-10.301, 6.089, 12.822], [-11.578, 0.636, 12.869], [-2.282, 1.335, 12.906], [-4.519, 4.732, 12.907], [-5.17, 2.009, 12.914], [-8.031, 2.689, 12.943], [-1.677, 4.051, 12.977], [-10.899, 3.363, 12.979], [-10.583, 4.752, 13.888], [-8.429, 1.321, 13.891], [-5.534, 0.63, 13.896], [-7.722, 4.077, 13.895], [-11.237, 1.982, 13.918], [-13.433, 5.415, 13.928], [-4.188, 6.099, 13.942], [-4.852, 3.373, 13.947], [-1.974, 2.675, 13.972], [-8.821, 5.762, 14.541], [-10.16, 0.298, 14.544], [-5.96, 5.079, 14.557], [-6.628, 2.351, 14.569], [-9.481, 3.038, 14.57], [-3.762, 1.663, 14.58], [-12.348, 3.7, 14.58], [-0.87, 0.972, 14.588], [-3.086, 4.388, 14.6], [-10.582, 4.73, 16.197], [-13.448, 5.407, 16.213], [-4.172, 6.092, 16.218], [-5.531, 0.647, 16.201], [-8.396, 1.326, 16.195], [-11.255, 2.002, 16.205], [-1.975, 2.683, 16.221], [-4.854, 3.37, 16.213], [-7.721, 4.056, 16.196], [-10.161, 0.301, 16.814], [-0.878, 0.981, 16.833], [-3.756, 1.667, 16.828], [-6.627, 2.35, 16.823], [-9.489, 3.027, 16.821], [-12.354, 3.704, 16.83], [-3.076, 4.388, 16.836], [-5.952, 5.074, 16.82], [-8.818, 5.753, 16.815], [-12.016, 5.068, 17.856], [-2.736, 5.749, 17.863], [-4.095, 0.305, 17.856], [-6.964, 0.986, 17.851], [-9.826, 1.663, 17.853], [-12.692, 2.343, 17.862], [-3.417, 3.027, 17.862], [-6.29, 3.712, 17.854], [-9.154, 4.391, 17.851], [-11.593, 0.642, 18.471], [-2.318, 1.324, 18.471], [-5.194, 2.008, 18.467], [-8.059, 2.689, 18.466], [-10.92, 3.367, 18.469], [-1.636, 4.047, 18.472], [-4.516, 4.731, 18.469], [-7.387, 5.413, 18.466], [-10.25, 6.091, 18.468], [-12.016, 5.067, 20.119], [-2.734, 5.749, 20.116], [-4.094, 0.305, 20.113], [-6.964, 0.985, 20.116], [-9.825, 1.663, 20.119], [-12.69, 2.345, 20.118], [-3.413, 3.028, 20.114], [-6.291, 3.71, 20.114], [-9.154, 4.388, 20.118], [-11.595, 0.64, 20.73], [-2.316, 1.325, 20.721], [-5.194, 2.009, 20.721], [-8.06, 2.688, 20.73], [-10.921, 3.365, 20.733], [-1.637, 4.046, 20.727], [-4.515, 4.731, 20.72], [-7.388, 5.411, 20.728], [-10.251, 6.088, 20.732], [-13.453, 5.406, 21.762], [-4.175, 6.092, 21.746], [-5.532, 0.648, 21.753], [-8.397, 1.324, 21.762], [-11.258, 2.002, 21.761], [-1.976, 2.685, 21.755], [-4.854, 3.371, 21.75], [-7.724, 4.05, 21.769], [-10.586, 4.726, 21.768], [-0.877, 0.982, 22.371], [-3.756, 1.67, 22.364], [-6.629, 2.35, 22.38], [-9.487, 3.026, 22.39], [-12.353, 3.706, 22.384], [-3.078, 4.388, 22.367], [-5.956, 5.074, 22.372], [-8.821, 5.75, 22.389], [-10.163, 0.297, 22.389]]}, "structure_relaxed_in_r2scan": {"lattice_angstrom": [[-1.519, 6.128, 0.0], [-12.153, 0.0, 0.0], [4.901, 1.01, 38.592]], "species": ["Cr", "Cr", "Cr", "Cr", "Cr", "Cr", "Cr", "Cr", "Cr", "B", "B", "B", "B", "B", "B", "B", "B", "B", "B", "B", "B", "B", "B", "B", "B", "B", "B", "Cr", "Cr", "Cr", "Cr", "Cr", "Cr", "Cr", "Cr", "Cr", "O", "O", "O", "O", "Ga", "Ga", "Ga", "Ga", "O", "O", "O", "O", "Ga", "Ga", "Ga", "Ga", "O", "O", "O", "O", "O", "O", "O", "O", "Ga", "Ga", "Ga", "Ga", "O", "O", "O", "O", "Ga", "Ga", "Ga", "Ga", "O", "O", "O", "O", "O", "O", "O", "O", "Ga", "Ga", "Ga", "Ga", "O", "O", "O", "O", "Ga", "Ga", "Ga", "Ga", "O", "O", "O", "O", "O", "O", "O", "O", "Ga", "Ga", "Ga", "Ga", "O", "O", "O", "O", "Ga", "Ga", "Ga", "Ga", "O", "O", "O", "O", "O", "O", "O", "O", "Ga", "Ga", "Ga", "Ga", "O", "O", "O", "O", "Ga", "Ga", "Ga", "Ga", "O", "O", "O", "O", "O", "O", "O", "O", "Ga", "Ga", "Ga", "Ga", "O", "O", "O", "O", "Ga", "Ga", "Ga", "Ga", "O", "O", "O", "O", "O", "O", "O", "O", "Ga", "Ga", "Ga", "Ga", "O", "O", "O", "O", "Ga", "Ga", "Ga", "Ga", "O", "O", "O", "O", "O", "O", "O", "O", "Ga", "Ga", "Ga", "Ga", "O", "O", "O", "O", "Ga", "Ga", "Ga", "Ga", "O", "O", "O", "O", "Cr", "Cr", "Cr", "Cr", "Cr", "Cr", "Cr", "Cr", "Cr", "B", "B", "B", "B", "B", "B", "B", "B", "B", "B", "B", "B", "B", "B", "B", "B", "B", "B", "Cr", "Cr", "Cr", "Cr", "Cr", "Cr", "Cr", "Cr", "Cr", "Cr", "Cr", "Cr", "Cr", "Cr", "Cr", "Cr", "Cr", "Cr", "B", "B", "B", "B", "B", "B", "B", "B", "B", "B", "B", "B", "B", "B", "B", "B", "B", "B", "Cr", "Cr", "Cr", "Cr", "Cr", "Cr", "Cr", "Cr", "Cr", "Cr", "Cr", "Cr", "Cr", "Cr", "Cr", "Cr", "Cr", "Cr", "B", "B", "B", "B", "B", "B", "B", "B", "B", "B", "B", "B", "B", "B", "B", "B", "B", "B", "Cr", "Cr", "Cr", "Cr", "Cr", "Cr", "Cr", "Cr", "Cr"], "cartesian_positions_angstrom": [[-9.061, 5.076, -14.604], [-9.761, 2.374, -14.596], [-11.961, 5.769, -14.585], [-6.867, 1.684, -14.59], [-1.158, 0.32, -14.574], [-4.01, 1.009, -14.586], [-6.192, 4.397, -14.574], [-12.625, 3.05, -14.562], [-3.333, 3.723, -14.554], [-8.658, 0.663, -13.96], [-5.78, -0.027, -13.938], [-7.959, 3.373, -13.93], [-10.865, 4.055, -13.931], [-11.542, 1.367, -13.915], [-4.442, 5.41, -13.896], [-5.094, 2.72, -13.896], [-2.219, 2.04, -13.878], [-1.573, 4.725, -13.893], [-11.878, -0.012, -12.982], [-10.47, 5.42, -12.974], [-2.612, 0.669, -12.954], [-5.457, 1.332, -12.943], [-7.625, 4.746, -12.923], [-8.352, 1.999, -12.922], [-11.191, 2.704, -12.868], [-1.866, 3.392, -12.817], [-4.786, 4.083, -12.816], [-9.402, 3.724, -12.395], [-10.133, 0.932, -12.38], [-7.261, 0.302, -12.356], [-3.64, 2.359, -12.344], [-5.888, 5.82, -12.324], [-6.554, 2.983, -12.33], [-2.976, 5.156, -12.285], [-12.242, 4.526, -12.278], [-0.81, 1.602, -12.226], [-1.424, 0.222, -10.717], [-10.522, 0.039, -10.701], [-7.504, 0.224, -10.568], [-4.516, 0.042, -10.536], [-1.593, 3.526, -10.388], [-4.663, 3.623, -10.36], [-10.68, 3.38, -10.259], [-7.928, 3.454, -10.207], [-3.166, 2.386, -10.157], [-6.196, 2.535, -10.144], [-12.262, 2.293, -10.054], [-9.255, 2.283, -9.568], [-2.992, 0.547, -9.48], [-12.09, 0.438, -9.475], [-9.076, 0.416, -9.421], [-6.037, 0.548, -9.421], [-4.544, 4.727, -8.857], [-1.551, 4.673, -8.849], [-7.631, 4.703, -8.79], [-10.643, 4.677, -8.778], [-1.54, 0.642, -8.122], [-4.56, 0.677, -8.097], [-10.688, 0.586, -8.071], [-7.561, 0.64, -8.047], [-6.093, 4.857, -7.451], [-3.04, 4.842, -7.454], [-9.11, 4.852, -7.399], [-12.148, 4.827, -7.418], [-6.08, 2.946, -7.16], [-3.035, 2.93, -7.173], [-12.146, 2.922, -7.142], [-9.12, 2.968, -6.976], [-10.626, 1.949, -6.798], [-1.518, 1.967, -6.806], [-4.561, 1.996, -6.784], [-7.598, 1.984, -6.774], [-1.533, 5.171, -6.271], [-10.643, 5.23, -6.246], [-7.576, 5.22, -6.249], [-4.561, 5.179, -6.281], [-10.643, 1.485, -5.02], [-7.585, 1.493, -5.011], [-4.554, 1.509, -5.026], [-1.523, 1.5, -5.034], [-1.519, 4.751, -4.484], [-10.634, 4.751, -4.484], [-7.596, 4.751, -4.484], [-4.557, 4.751, -4.484], [-12.153, 3.757, -4.196], [-9.115, 3.757, -4.196], [-6.076, 3.757, -4.196], [-3.038, 3.757, -4.196], [-12.153, 1.848, -3.866], [-9.115, 1.848, -3.866], [-6.076, 1.848, -3.866], [-3.038, 1.848, -3.866], [-1.519, 6.085, -3.178], [-10.634, 6.085, -3.178], [-7.596, 6.085, -3.178], [-4.557, 6.085, -3.178], [-10.634, 2.013, -2.462], [-7.596, 2.013, -2.462], [-4.557, 2.013, -2.462], [-1.519, 2.013, -2.462], [-10.634, 0.123, -1.775], [-7.596, 0.123, -1.775], [-4.557, 0.123, -1.775], [-1.519, 0.123, -1.775], [-12.153, 4.341, -1.445], [-9.115, 4.341, -1.445], [-6.076, 4.341, -1.445], [-3.038, 4.341, -1.445], [-10.634, 3.348, -1.156], [-7.596, 3.348, -1.156], [-4.557, 3.348, -1.156], [-1.519, 3.348, -1.156], [-12.153, 0.476, -0.616], [-9.115, 0.476, -0.616], [-6.076, 0.476, -0.616], [-3.038, 0.476, -0.616], [-10.634, 2.88, 0.616], [-7.596, 2.88, 0.616], [-4.557, 2.88, 0.616], [-1.519, 2.88, 0.616], [-12.153, 0.008, 1.156], [-9.115, 0.008, 1.156], [-6.076, 0.008, 1.156], [-3.038, 0.008, 1.156], [-12.153, 5.143, 1.445], [-9.115, 5.143, 1.445], [-6.076, 5.143, 1.445], [-3.038, 5.143, 1.445], [-12.153, 3.233, 1.775], [-9.115, 3.233, 1.775], [-6.076, 3.233, 1.775], [-3.038, 3.233, 1.775], [-12.153, 1.343, 2.462], [-9.115, 1.343, 2.462], [-6.076, 1.343, 2.462], [-3.038, 1.343, 2.462], [-10.634, 3.399, 3.178], [-7.596, 3.399, 3.178], [-4.557, 3.399, 3.178], [-1.519, 3.399, 3.178], [-10.634, 1.509, 3.866], [-7.596, 1.509, 3.866], [-4.557, 1.509, 3.866], [-1.519, 1.509, 3.866], [-12.153, 5.727, 4.196], [-9.115, 5.727, 4.196], [-6.076, 5.727, 4.196], [-3.038, 5.727, 4.196], [-10.634, 4.734, 4.484], [-7.596, 4.734, 4.484], [-4.557, 4.734, 4.484], [-1.519, 4.734, 4.484], [-12.144, 1.87, 5.02], [-9.11, 1.855, 5.034], [-6.08, 1.846, 5.026], [-3.049, 1.862, 5.012], [-10.62, 4.313, 6.271], [-7.592, 4.305, 6.281], [-4.576, 4.264, 6.249], [-1.51, 4.254, 6.246], [-3.035, 1.371, 6.774], [-6.073, 1.359, 6.784], [-9.116, 1.388, 6.806], [-12.161, 1.406, 6.799], [-1.514, 0.386, 6.975], [-10.641, 0.432, 7.142], [-7.598, 0.424, 7.173], [-4.554, 0.408, 7.16], [-12.158, 4.655, 7.418], [-3.042, 4.63, 7.399], [-9.112, 4.64, 7.456], [-6.06, 4.625, 7.452], [-3.072, 2.714, 8.048], [-12.098, 2.769, 8.072], [-6.074, 2.678, 8.098], [-9.093, 2.712, 8.123], [-1.509, 4.805, 8.778], [-4.522, 4.779, 8.79], [-10.602, 4.81, 8.85], [-7.608, 4.755, 8.858], [-1.557, 2.938, 9.422], [-4.596, 2.806, 9.421], [-10.696, 2.916, 9.476], [-7.641, 2.807, 9.481], [-1.378, 1.071, 9.57], [-10.524, 1.061, 10.053], [-4.437, 0.819, 10.145], [-7.467, 0.968, 10.157], [-4.224, 6.028, 10.208], [-13.625, 6.103, 10.26], [-7.489, 5.859, 10.361], [-10.56, 5.957, 10.389], [-6.117, 3.312, 10.536], [-3.129, 3.13, 10.568], [-12.264, 3.315, 10.701], [-9.208, 3.132, 10.718], [-9.822, 1.751, 12.227], [-12.062, 4.955, 12.278], [-9.175, 4.325, 12.286], [-4.079, 0.371, 12.33], [-6.264, 3.661, 12.325], [-6.992, 0.994, 12.345], [-3.372, 3.052, 12.357], [-12.653, 2.421, 12.381], [-2.75, 5.757, 12.396], [-7.366, 5.398, 12.816], [-10.286, 6.088, 12.817], [-11.595, 0.649, 12.868], [-2.28, 1.354, 12.922], [-4.527, 4.736, 12.924], [-5.176, 2.021, 12.944], [-8.02, 2.684, 12.955], [-1.682, 4.06, 12.975], [-10.908, 3.365, 12.982], [-10.579, 4.756, 13.893], [-8.414, 1.313, 13.879], [-5.539, 0.633, 13.896], [-7.71, 4.07, 13.897], [-11.244, 1.986, 13.916], [-13.44, 5.426, 13.931], [-4.193, 6.108, 13.931], [-4.853, 3.38, 13.938], [-1.974, 2.69, 13.96], [-8.819, 5.758, 14.555], [-10.16, 0.303, 14.563], [-5.959, 5.084, 14.574], [-6.622, 2.344, 14.587], [-9.475, 3.033, 14.574], [-3.766, 1.669, 14.591], [-12.343, 3.712, 14.585], [-0.871, 0.979, 14.596], [-3.091, 4.405, 14.604], [-10.585, 4.736, 16.188], [-13.451, 5.415, 16.201], [-4.171, 6.097, 16.206], [-5.527, 0.651, 16.194], [-8.392, 1.329, 16.181], [-11.258, 2.007, 16.194], [-1.98, 2.692, 16.207], [-4.857, 3.376, 16.2], [-7.723, 4.059, 16.187], [-10.161, 0.307, 16.82], [-0.88, 0.989, 16.835], [-3.754, 1.673, 16.831], [-6.627, 2.354, 16.827], [-9.489, 3.032, 16.821], [-12.355, 3.711, 16.829], [-3.077, 4.394, 16.838], [-5.95, 5.078, 16.824], [-8.817, 5.757, 16.817], [-12.016, 5.074, 17.861], [-2.737, 5.756, 17.87], [-4.094, 0.31, 17.865], [-6.964, 0.991, 17.861], [-9.826, 1.669, 17.861], [-12.695, 2.351, 17.868], [-3.417, 3.032, 17.87], [-6.289, 3.716, 17.863], [-9.155, 4.396, 17.857], [-11.595, 0.648, 18.47], [-2.319, 1.329, 18.469], [-5.194, 2.012, 18.466], [-8.06, 2.693, 18.464], [-10.921, 3.373, 18.465], [-1.638, 4.055, 18.467], [-4.514, 4.736, 18.466], [-7.388, 5.417, 18.468], [-10.249, 6.096, 18.468], [-12.017, 5.074, 20.124], [-2.737, 5.755, 20.127], [-4.094, 0.308, 20.126], [-6.964, 0.99, 20.128], [-9.825, 1.67, 20.128], [-12.691, 2.351, 20.126], [-3.413, 3.033, 20.124], [-6.29, 3.715, 20.122], [-9.156, 4.394, 20.124], [-11.596, 0.646, 20.729], [-2.315, 1.33, 20.722], [-5.19, 2.012, 20.724], [-8.059, 2.694, 20.731], [-10.922, 3.372, 20.732], [-1.638, 4.053, 20.727], [-4.514, 4.735, 20.723], [-7.388, 5.416, 20.731], [-10.25, 6.095, 20.736], [-13.454, 5.412, 21.768], [-4.174, 6.097, 21.754], [-5.53, 0.652, 21.763], [-8.396, 1.331, 21.771], [-11.258, 2.009, 21.766], [-1.978, 2.69, 21.762], [-4.852, 3.374, 21.758], [-7.724, 4.056, 21.772], [-10.587, 4.734, 21.776], [-0.875, 0.987, 22.393], [-3.752, 1.671, 22.386], [-6.628, 2.356, 22.399], [-9.493, 3.034, 22.411], [-12.358, 3.712, 22.398], [-3.08, 4.394, 22.387], [-5.953, 5.076, 22.391], [-8.819, 5.755, 22.404], [-10.162, 0.304, 22.406]]}}, {"contact_face": "(110)", "contact_strains_percent": [4.7, -1.8], "area_angstrom2": 74.5, "formula": "B50Cr57Ga64O96", "electron_barrier_eV": -0.06, "hole_barrier_eV": 4.24, "interface_energy_J_per_m2": 2.76, "k_mesh": [4, 2, 1], "largest_force_eV_per_angstrom": 0.06, "relaxation_settled": true, "thickest_mixed_layer_angstrom": 0.0, "contact_atoms": 107, "contact_atoms_over_3.6_angstrom_from_the_semiconductors": 66, "structure_from_the_learned_potential": {"lattice_angstrom": [[-6.077, 0.0, 0.0], [0.0, -12.256, 0.0], [1.515, -5.786, 35.416]], "species": ["Cr", "Cr", "Cr", "Cr", "Cr", "Cr", "B", "B", "B", "B", "B", "B", "B", "B", "B", "B", "B", "B", "Cr", "Cr", "Cr", "Cr", "Cr", "Cr", "B", "B", "Cr", "Cr", "Cr", "Cr", "O", "O", "O", "O", "Ga", "Ga", "Ga", "Ga", "O", "O", "O", "O", "Ga", "Ga", "Ga", "Ga", "O", "O", "O", "O", "O", "O", "O", "O", "Ga", "Ga", "Ga", "Ga", "O", "O", "O", "O", "Ga", "Ga", "Ga", "Ga", "O", "O", "O", "O", "O", "O", "O", "O", "Ga", "Ga", "Ga", "Ga", "O", "O", "O", "O", "Ga", "Ga", "Ga", "Ga", "O", "O", "O", "O", "O", "O", "O", "O", "Ga", "Ga", "Ga", "Ga", "O", "O", "O", "O", "Ga", "Ga", "Ga", "Ga", "O", "O", "O", "O", "O", "O", "O", "O", "Ga", "Ga", "Ga", "Ga", "O", "O", "O", "O", "Ga", "Ga", "Ga", "Ga", "O", "O", "O", "O", "O", "O", "O", "O", "Ga", "Ga", "Ga", "Ga", "O", "O", "O", "O", "Ga", "Ga", "Ga", "Ga", "O", "O", "O", "O", "O", "O", "O", "O", "Ga", "Ga", "Ga", "Ga", "O", "O", "O", "O", "Ga", "Ga", "Ga", "Ga", "O", "O", "O", "O", "O", "O", "O", "O", "Ga", "Ga", "Ga", "Ga", "O", "O", "O", "O", "Ga", "Ga", "Ga", "Ga", "O", "O", "O", "O", "Cr", "Cr", "Cr", "Cr", "Cr", "Cr", "Cr", "Cr", "Cr", "Cr", "Cr", "B", "B", "B", "B", "B", "B", "B", "B", "B", "B", "B", "B", "Cr", "Cr", "Cr", "Cr", "Cr", "Cr", "Cr", "Cr", "Cr", "Cr", "Cr", "Cr", "B", "B", "B", "B", "B", "B", "B", "B", "B", "B", "B", "B", "Cr", "Cr", "Cr", "Cr", "Cr", "Cr", "Cr", "Cr", "Cr", "Cr", "Cr", "Cr", "B", "B", "B", "B", "B", "B", "B", "B", "B", "B", "B", "B", "Cr", "Cr", "Cr", "Cr", "Cr", "Cr"], "cartesian_positions_angstrom": [[-1.517, -1.348, -14.672], [-4.557, -1.348, -14.672], [-1.52, -5.434, -14.6], [-4.556, -5.434, -14.6], [-1.522, -9.514, -14.606], [-4.559, -9.514, -14.606], [-1.517, -7.436, -13.885], [-4.556, -7.436, -13.884], [-4.556, -11.559, -13.803], [-1.518, -11.559, -13.803], [-1.519, -3.423, -13.784], [-4.557, -3.423, -13.784], [0.0, -0.217, -13.513], [-3.038, -0.217, -13.513], [-0.0, -4.331, -13.465], [-3.038, -4.331, -13.464], [-0.001, -8.392, -13.464], [-3.039, -8.391, -13.464], [0.004, -2.254, -12.769], [-3.035, -2.254, -12.769], [-3.034, -10.431, -12.761], [0.004, -10.431, -12.762], [0.005, -6.396, -12.747], [-3.033, -6.396, -12.747], [-4.56, -8.552, -12.502], [-1.522, -8.552, -12.502], [-1.52, -0.555, -12.08], [-4.558, -0.555, -12.08], [-4.559, -4.566, -11.926], [-1.517, -4.566, -11.926], [-3.036, -5.714, -10.915], [0.002, -5.715, -10.914], [-4.558, -12.126, -10.454], [-1.52, -12.126, -10.454], [-4.557, -8.85, -10.434], [-1.519, -8.85, -10.434], [0.0, -2.575, -10.315], [-3.038, -2.576, -10.315], [-0.0, -9.91, -10.076], [-3.039, -9.91, -10.076], [-4.558, -3.755, -9.954], [-1.519, -3.755, -9.954], [-1.518, -5.622, -9.423], [-4.557, -5.622, -9.423], [-3.04, -11.736, -9.337], [-6.078, -11.736, -9.337], [-4.556, -7.532, -9.019], [-1.519, -7.532, -9.019], [-0.002, -1.446, -8.784], [-3.04, -1.446, -8.784], [-3.037, -5.52, -8.152], [0.001, -5.519, -8.151], [-4.558, -11.602, -8.029], [-1.519, -11.602, -8.029], [-3.038, -7.431, -7.476], [-6.077, -7.431, -7.476], [-4.558, -1.32, -7.414], [-1.52, -1.321, -7.414], [-3.038, -9.314, -7.224], [0.0, -9.313, -7.224], [-4.558, -3.245, -7.175], [-1.52, -3.245, -7.175], [-0.0, -4.176, -6.782], [-3.039, -4.176, -6.782], [-1.519, -10.248, -6.768], [-4.557, -10.248, -6.768], [-4.558, -7.094, -6.326], [-3.039, -0.961, -6.27], [-1.519, -7.094, -6.326], [-0.001, -0.961, -6.27], [-4.558, -10.749, -5.037], [-3.039, -4.679, -5.043], [-1.52, -10.749, -5.037], [-0.0, -4.679, -5.043], [-4.557, -7.505, -4.484], [-3.038, -1.377, -4.484], [-1.519, -7.505, -4.484], [0.0, -1.377, -4.484], [-4.557, -2.371, -4.196], [-3.038, -8.498, -4.196], [-1.519, -2.371, -4.196], [0.0, -8.498, -4.196], [-4.557, -4.28, -3.866], [-3.038, -10.408, -3.866], [-1.519, -4.28, -3.866], [0.0, -10.408, -3.866], [-4.557, -6.171, -3.178], [-3.038, -0.043, -3.178], [-1.519, -6.171, -3.178], [0.0, -0.043, -3.178], [-4.557, -10.242, -2.462], [-3.038, -4.115, -2.462], [-1.519, -10.242, -2.462], [0.0, -4.115, -2.462], [-4.557, -12.133, -1.775], [-3.038, -6.005, -1.775], [-1.519, -12.133, -1.775], [0.0, -6.005, -1.775], [-4.557, -1.787, -1.445], [-3.038, -7.915, -1.445], [-1.519, -1.787, -1.445], [0.0, -7.915, -1.445], [-4.557, -8.908, -1.156], [-3.038, -2.78, -1.156], [-1.519, -8.908, -1.156], [0.0, -2.78, -1.156], [-4.557, -5.652, -0.616], [-3.038, -11.78, -0.616], [-1.519, -5.652, -0.616], [0.0, -11.78, -0.616], [-4.557, -9.376, 0.616], [-3.038, -3.248, 0.616], [-1.519, -9.376, 0.616], [0.0, -3.248, 0.616], [-4.557, -6.119, 1.156], [-3.038, -12.247, 1.156], [-1.519, -6.119, 1.156], [0.0, -12.247, 1.156], [-4.557, -0.985, 1.445], [-3.038, -7.113, 1.445], [-1.519, -0.985, 1.445], [0.0, -7.113, 1.445], [-4.557, -2.894, 1.775], [-3.038, -9.022, 1.775], [-1.519, -2.894, 1.775], [0.0, -9.022, 1.775], [-4.557, -4.785, 2.462], [-3.038, -10.913, 2.462], [-1.519, -4.785, 2.462], [0.0, -10.913, 2.462], [-4.557, -8.857, 3.178], [-3.038, -2.729, 3.178], [-1.519, -8.857, 3.178], [0.0, -2.729, 3.178], [-4.557, -10.747, 3.866], [-3.038, -4.619, 3.866], [-1.519, -10.747, 3.866], [0.0, -4.619, 3.866], [-4.557, -0.401, 4.196], [-3.038, -6.529, 4.196], [-1.519, -0.401, 4.196], [0.0, -6.529, 4.196], [-4.557, -7.522, 4.484], [-3.038, -1.394, 4.484], [-1.519, -7.522, 4.484], [0.0, -1.394, 4.484], [-4.557, -4.314, 5.044], [-3.04, -10.366, 5.062], [-1.519, -4.316, 5.045], [0.002, -10.365, 5.062], [-4.558, -7.855, 6.361], [-3.036, -1.804, 6.245], [-1.519, -7.881, 6.326], [-0.002, -1.804, 6.245], [-4.557, -4.858, 6.756], [-1.518, -4.844, 6.762], [-6.069, -10.844, 6.821], [-3.042, -10.844, 6.821], [-4.556, -11.821, 7.186], [-1.518, -11.811, 7.19], [-3.038, -5.685, 7.374], [-6.076, -5.686, 7.374], [-4.558, -1.472, 7.359], [-1.519, -1.466, 7.367], [-0.01, -7.643, 7.559], [-3.029, -7.642, 7.559], [-4.558, -3.371, 7.907], [-1.52, -3.359, 7.912], [-6.073, -9.556, 8.202], [-3.041, -9.556, 8.202], [-3.054, -1.464, 8.784], [-6.064, -1.464, 8.784], [-1.519, -7.509, 8.927], [-4.556, -7.544, 9.083], [-3.052, -3.521, 9.196], [-6.065, -3.52, 9.196], [-1.52, -9.537, 9.502], [-4.559, -9.396, 9.72], [-1.52, -4.579, 9.951], [-1.519, -11.445, 9.974], [-4.558, -4.615, 9.976], [-4.557, -11.314, 9.994], [-3.063, -0.333, 10.225], [-6.054, -0.334, 10.225], [-1.51, -6.35, 10.486], [-4.555, -6.423, 10.682], [-2.9, -9.228, 10.889], [-0.141, -9.229, 10.89], [-3.037, -2.912, 11.052], [-0.005, -2.912, 11.052], [-4.561, -3.856, 11.908], [-1.523, -3.861, 11.913], [-4.56, -11.885, 12.047], [-1.522, -11.91, 12.055], [-1.522, -8.168, 12.063], [-6.071, -1.926, 12.679], [-3.049, -1.926, 12.679], [-0.055, -10.115, 12.704], [-2.99, -10.116, 12.705], [-0.044, -6.073, 12.722], [-2.999, -6.074, 12.723], [-6.052, -8.084, 13.475], [-3.072, -8.086, 13.475], [-0.003, -4.038, 13.461], [-3.046, -4.038, 13.462], [-0.002, -12.176, 13.509], [-3.045, -12.177, 13.509], [-4.562, -9.029, 13.744], [-4.562, -4.969, 13.735], [-1.524, -4.946, 13.761], [-1.524, -0.862, 13.815], [-4.562, -0.853, 13.812], [-1.524, -9.057, 13.882], [-1.524, -2.911, 14.574], [-4.562, -2.912, 14.574], [-4.562, -6.994, 14.583], [-1.524, -7.004, 14.596], [-4.561, -11.074, 14.632], [-1.523, -11.09, 14.638], [-3.073, -9.115, 15.397], [-3.047, -0.937, 15.41], [-3.045, -5.018, 15.374], [0.026, -9.115, 15.397], [0.0, -0.937, 15.41], [-0.002, -5.019, 15.373], [-3.042, -11.178, 16.187], [-3.043, -3.007, 16.152], [-3.042, -7.098, 16.168], [-0.005, -11.178, 16.188], [-0.005, -3.007, 16.152], [-0.005, -7.098, 16.167], [-1.524, -12.121, 16.535], [-1.524, -3.947, 16.498], [-1.524, -8.043, 16.513], [-4.562, -12.117, 16.532], [-4.562, -3.946, 16.496], [-4.562, -8.031, 16.519], [-1.523, -1.944, 17.298], [-1.523, -6.022, 17.287], [-1.523, -10.11, 17.32], [-4.562, -1.943, 17.298], [-4.561, -6.02, 17.284], [-4.561, -10.11, 17.324], [-3.04, -8.12, 18.08], [-3.044, -12.203, 18.094], [-3.043, -4.026, 18.078], [-0.005, -8.12, 18.08], [-0.002, -12.203, 18.094], [-0.004, -4.026, 18.077], [-3.042, -10.194, 18.886], [-3.043, -2.023, 18.862], [-3.042, -6.096, 18.852], [-0.004, -10.193, 18.886], [-0.005, -2.023, 18.862], [-0.004, -6.096, 18.853], [-1.523, -11.135, 19.231], [-1.524, -2.959, 19.209], [-1.523, -7.04, 19.2], [-4.561, -11.135, 19.233], [-4.562, -2.96, 19.209], [-4.561, -7.04, 19.198], [-1.522, -0.955, 19.988], [-1.522, -5.024, 19.989], [-1.522, -9.117, 20.015], [-4.56, -0.955, 19.988], [-4.56, -5.025, 19.987], [-4.561, -9.118, 20.015]]}, "structure_relaxed_in_r2scan": {"lattice_angstrom": [[-6.077, 0.0, 0.0], [0.0, -12.256, 0.0], [1.516, -5.78, 35.408]], "species": ["Cr", "Cr", "Cr", "Cr", "Cr", "Cr", "B", "B", "B", "B", "B", "B", "B", "B", "B", "B", "B", "B", "Cr", "Cr", "Cr", "Cr", "Cr", "Cr", "B", "B", "Cr", "Cr", "Cr", "Cr", "O", "O", "O", "O", "Ga", "Ga", "Ga", "Ga", "O", "O", "O", "O", "Ga", "Ga", "Ga", "Ga", "O", "O", "O", "O", "O", "O", "O", "O", "Ga", "Ga", "Ga", "Ga", "O", "O", "O", "O", "Ga", "Ga", "Ga", "Ga", "O", "O", "O", "O", "O", "O", "O", "O", "Ga", "Ga", "Ga", "Ga", "O", "O", "O", "O", "Ga", "Ga", "Ga", "Ga", "O", "O", "O", "O", "O", "O", "O", "O", "Ga", "Ga", "Ga", "Ga", "O", "O", "O", "O", "Ga", "Ga", "Ga", "Ga", "O", "O", "O", "O", "O", "O", "O", "O", "Ga", "Ga", "Ga", "Ga", "O", "O", "O", "O", "Ga", "Ga", "Ga", "Ga", "O", "O", "O", "O", "O", "O", "O", "O", "Ga", "Ga", "Ga", "Ga", "O", "O", "O", "O", "Ga", "Ga", "Ga", "Ga", "O", "O", "O", "O", "O", "O", "O", "O", "Ga", "Ga", "Ga", "Ga", "O", "O", "O", "O", "Ga", "Ga", "Ga", "Ga", "O", "O", "O", "O", "O", "O", "O", "O", "Ga", "Ga", "Ga", "Ga", "O", "O", "O", "O", "Ga", "Ga", "Ga", "Ga", "O", "O", "O", "O", "Cr", "Cr", "Cr", "Cr", "Cr", "Cr", "Cr", "Cr", "Cr", "Cr", "Cr", "B", "B", "B", "B", "B", "B", "B", "B", "B", "B", "B", "B", "Cr", "Cr", "Cr", "Cr", "Cr", "Cr", "Cr", "Cr", "Cr", "Cr", "Cr", "Cr", "B", "B", "B", "B", "B", "B", "B", "B", "B", "B", "B", "B", "Cr", "Cr", "Cr", "Cr", "Cr", "Cr", "Cr", "Cr", "Cr", "Cr", "Cr", "Cr", "B", "B", "B", "B", "B", "B", "B", "B", "B", "B", "B", "B", "Cr", "Cr", "Cr", "Cr", "Cr", "Cr"], "cartesian_positions_angstrom": [[-1.514, -1.344, -14.654], [-4.562, -1.344, -14.654], [-1.517, -5.439, -14.575], [-4.56, -5.439, -14.575], [-1.52, -9.517, -14.624], [-4.557, -9.517, -14.624], [-1.52, -7.477, -13.816], [-4.557, -7.477, -13.816], [-4.557, -11.567, -13.812], [-1.519, -11.567, -13.812], [-1.52, -3.412, -13.796], [-4.557, -3.412, -13.796], [-0.0, -0.22, -13.511], [-3.038, -0.222, -13.517], [-0.0, -4.318, -13.462], [-3.038, -4.318, -13.465], [-0.0, -8.414, -13.404], [-3.038, -8.414, -13.403], [-0.0, -2.266, -12.777], [-3.038, -2.263, -12.779], [-3.038, -10.459, -12.789], [0.0, -10.457, -12.791], [-0.0, -6.358, -12.775], [-3.038, -6.357, -12.775], [-4.558, -8.678, -12.477], [-1.519, -8.678, -12.477], [-1.522, -0.568, -12.091], [-4.555, -0.568, -12.091], [-4.558, -4.509, -11.964], [-1.52, -4.509, -11.964], [-3.038, -5.771, -10.881], [0.001, -5.771, -10.881], [-4.557, -12.152, -10.436], [-1.519, -12.152, -10.436], [-4.558, -8.862, -10.397], [-1.519, -8.862, -10.397], [0.0, -2.545, -10.336], [-3.038, -2.545, -10.336], [0.0, -9.908, -9.996], [-3.038, -9.908, -9.997], [-4.557, -3.749, -9.989], [-1.519, -3.749, -9.989], [-1.519, -5.634, -9.467], [-4.557, -5.634, -9.467], [-3.038, -11.73, -9.345], [-6.076, -11.73, -9.346], [-4.557, -7.53, -8.938], [-1.519, -7.53, -8.938], [-0.0, -1.45, -8.753], [-3.038, -1.45, -8.754], [-3.038, -5.497, -8.147], [0.0, -5.497, -8.147], [-4.557, -11.605, -8.005], [-1.519, -11.605, -8.005], [-3.038, -7.409, -7.482], [-6.076, -7.409, -7.482], [-4.557, -1.308, -7.42], [-1.519, -1.308, -7.42], [-3.038, -9.291, -7.141], [0.0, -9.291, -7.141], [-4.557, -3.227, -7.116], [-1.519, -3.227, -7.116], [0.0, -4.18, -6.794], [-3.038, -4.18, -6.794], [-1.519, -10.246, -6.767], [-4.557, -10.246, -6.767], [-4.557, -7.066, -6.294], [-3.038, -0.948, -6.248], [-1.519, -7.066, -6.294], [0.0, -0.948, -6.248], [-4.557, -10.74, -5.014], [-3.038, -4.652, -5.025], [-1.519, -10.74, -5.014], [0.0, -4.652, -5.025], [-4.557, -7.505, -4.484], [-3.038, -1.377, -4.484], [-1.519, -7.505, -4.484], [0.0, -1.377, -4.484], [-4.557, -2.371, -4.196], [-3.038, -8.498, -4.196], [-1.519, -2.371, -4.196], [0.0, -8.498, -4.196], [-4.557, -4.28, -3.866], [-3.038, -10.408, -3.866], [-1.519, -4.28, -3.866], [0.0, -10.408, -3.866], [-4.557, -6.171, -3.178], [-3.038, -0.043, -3.178], [-1.519, -6.171, -3.178], [0.0, -0.043, -3.178], [-4.557, -10.242, -2.462], [-3.038, -4.115, -2.462], [-1.519, -10.242, -2.462], [0.0, -4.115, -2.462], [-4.557, -12.133, -1.775], [-3.038, -6.005, -1.775], [-1.519, -12.133, -1.775], [0.0, -6.005, -1.775], [-4.557, -1.787, -1.445], [-3.038, -7.915, -1.445], [-1.519, -1.787, -1.445], [0.0, -7.915, -1.445], [-4.557, -8.908, -1.156], [-3.038, -2.78, -1.156], [-1.519, -8.908, -1.156], [0.0, -2.78, -1.156], [-4.557, -5.652, -0.616], [-3.038, -11.78, -0.616], [-1.519, -5.652, -0.616], [0.0, -11.78, -0.616], [-4.557, -9.376, 0.616], [-3.038, -3.248, 0.616], [-1.519, -9.376, 0.616], [0.0, -3.248, 0.616], [-4.557, -6.119, 1.156], [-3.038, -12.247, 1.156], [-1.519, -6.119, 1.156], [0.0, -12.247, 1.156], [-4.557, -0.985, 1.445], [-3.038, -7.113, 1.445], [-1.519, -0.985, 1.445], [0.0, -7.113, 1.445], [-4.557, -2.894, 1.775], [-3.038, -9.022, 1.775], [-1.519, -2.894, 1.775], [0.0, -9.022, 1.775], [-4.557, -4.785, 2.462], [-3.038, -10.913, 2.462], [-1.519, -4.785, 2.462], [0.0, -10.913, 2.462], [-4.557, -8.857, 3.178], [-3.038, -2.729, 3.178], [-1.519, -8.857, 3.178], [0.0, -2.729, 3.178], [-4.557, -10.747, 3.866], [-3.038, -4.619, 3.866], [-1.519, -10.747, 3.866], [0.0, -4.619, 3.866], [-4.557, -0.401, 4.196], [-3.038, -6.529, 4.196], [-1.519, -0.401, 4.196], [0.0, -6.529, 4.196], [-4.557, -7.522, 4.484], [-3.038, -1.394, 4.484], [-1.519, -7.522, 4.484], [0.0, -1.394, 4.484], [-4.558, -4.325, 5.02], [-3.04, -10.386, 5.037], [-1.519, -4.328, 5.022], [0.001, -10.386, 5.037], [-4.558, -7.883, 6.334], [-3.037, -1.828, 6.222], [-1.52, -7.899, 6.302], [-0.002, -1.828, 6.222], [-4.558, -4.867, 6.75], [-1.52, -4.858, 6.757], [-6.073, -10.856, 6.819], [-3.042, -10.856, 6.818], [-4.558, -11.842, 7.118], [-1.52, -11.837, 7.124], [-3.04, -5.714, 7.315], [-6.076, -5.714, 7.316], [-4.558, -1.492, 7.362], [-1.52, -1.486, 7.373], [-0.01, -7.67, 7.577], [-3.03, -7.67, 7.578], [-4.558, -3.39, 7.875], [-1.52, -3.379, 7.882], [-6.09, -9.578, 8.173], [-3.027, -9.578, 8.173], [-3.052, -1.468, 8.747], [-6.066, -1.468, 8.747], [-1.52, -7.52, 8.913], [-4.56, -7.562, 9.042], [-3.053, -3.531, 9.2], [-6.065, -3.531, 9.2], [-1.521, -9.572, 9.507], [-4.559, -9.408, 9.741], [-1.522, -4.568, 9.948], [-1.521, -11.491, 9.974], [-4.56, -4.598, 9.964], [-4.56, -11.321, 9.976], [-3.082, -0.364, 10.241], [-6.037, -0.364, 10.241], [-1.52, -6.342, 10.522], [-4.559, -6.414, 10.701], [-2.906, -9.258, 10.869], [-0.137, -9.257, 10.869], [-3.038, -2.873, 11.028], [-0.006, -2.873, 11.028], [-4.56, -3.822, 11.909], [-1.522, -3.806, 11.903], [-4.56, -11.868, 12.065], [-1.522, -11.917, 12.074], [-1.522, -8.191, 12.068], [-6.09, -1.948, 12.701], [-3.03, -1.948, 12.701], [-0.045, -10.061, 12.715], [-2.998, -10.061, 12.715], [-0.061, -6.061, 12.719], [-2.983, -6.061, 12.719], [-6.05, -8.067, 13.488], [-3.071, -8.067, 13.488], [0.0, -4.048, 13.466], [-3.044, -4.048, 13.465], [0.002, -12.161, 13.494], [-3.046, -12.161, 13.494], [-4.56, -9.003, 13.751], [-4.56, -4.981, 13.73], [-1.522, -4.944, 13.754], [-1.522, -0.836, 13.812], [-4.56, -0.833, 13.794], [-1.522, -9.03, 13.884], [-1.522, -2.894, 14.549], [-4.56, -2.895, 14.56], [-4.56, -7.006, 14.59], [-1.522, -7.012, 14.617], [-4.56, -11.048, 14.623], [-1.522, -11.08, 14.628], [-3.065, -9.094, 15.395], [-3.051, -0.925, 15.398], [-3.046, -5.004, 15.366], [0.021, -9.094, 15.395], [0.007, -0.924, 15.398], [0.002, -5.004, 15.366], [-3.041, -11.168, 16.187], [-3.042, -3.008, 16.158], [-3.041, -7.094, 16.182], [-0.003, -11.168, 16.187], [-0.002, -3.008, 16.158], [-0.003, -7.093, 16.182], [-1.522, -12.104, 16.538], [-1.522, -3.937, 16.497], [-1.522, -8.029, 16.532], [-4.56, -12.092, 16.528], [-4.56, -3.934, 16.495], [-4.56, -8.018, 16.519], [-1.522, -1.932, 17.291], [-1.522, -6.011, 17.293], [-1.522, -10.102, 17.31], [-4.56, -1.929, 17.293], [-4.56, -6.008, 17.287], [-4.56, -10.096, 17.329], [-3.053, -8.11, 18.094], [-3.044, -12.2, 18.088], [-3.043, -4.017, 18.075], [0.009, -8.11, 18.094], [-0.0, -12.2, 18.088], [-0.002, -4.017, 18.075], [-3.039, -10.197, 18.887], [-3.041, -2.014, 18.866], [-3.04, -6.094, 18.85], [-0.006, -10.197, 18.887], [-0.003, -2.014, 18.866], [-0.004, -6.094, 18.85], [-1.522, -11.124, 19.226], [-1.522, -2.942, 19.203], [-1.522, -7.03, 19.201], [-4.56, -11.124, 19.228], [-4.561, -2.942, 19.205], [-4.56, -7.026, 19.198], [-1.522, -0.955, 20.028], [-1.522, -5.011, 19.993], [-1.522, -9.112, 20.013], [-4.56, -0.956, 20.028], [-4.56, -5.01, 19.993], [-4.56, -9.112, 20.018]]}}], "notes_on_the_results": {"notes": ["at electron barriers under 0.31 eV the Fermi level is inside r²SCAN's own conduction band, whose electrons may hold the barrier up", "the search could add or remove atoms at the chemical potentials given, as if from a reservoir, and the interface energy includes what that gained; had the two crystals been their only source, with pure elements left over, the same cells would give 2.79 J/m², or less if those elements reacted in turn", "the valence edge is the highest level on the k-mesh, without spin–orbit coupling, so the gap and the hole barrier may be a little over this method's converged values"]}, "run_times": ["structure search with the learned potential PET-MAD, 8 runs (208 to 306 atoms): 791 to 1,885 s each on 16 vCPUs (AMD EPYC, Intel Xeon).", "r²SCAN relaxation, 3 runs (267 to 304 atoms): 408 to 1,179 s each on 16 vCPUs (Intel Xeon).", "r²SCAN single point (304 atoms): 576 s on 60 vCPUs (Intel Xeon).", "r²SCAN single point (304 atoms): 268 s on 60 vCPUs (Intel Xeon).", "r²SCAN single point (267 atoms): 251 s on 16 vCPUs (Intel Xeon)."]}